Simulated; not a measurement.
{"formula": "UCdBi2", "space_group": "P4/mmm", "property": "Bader charges", "method": {"name": "r²SCAN+rVV10, with Bader's analysis of the density", "program": "our DFT code", "known_error": "In our tests on over 100 crystals, our DFT code's and VASP's mean charges of an element differed by 0.01 e in the median, and by about 0.3 e at most, in perchlorates, where our DFT code's match a calculation with all the electrons."}, "notes": ["A Bader charge is not an oxidation state: in a salt it's usually smaller, and in an alloy it also counts how the atoms share the space.", "Our own script averages the atoms' charges, and gives any maximum of the density on a bond between two like atoms of a non-metal or metalloid to those atoms.", "Electrons between the atoms, as in an electride, count as an atom's unless the density has a maximum there.", "The values leave out spin–orbit coupling.", "The remaining notes are on the crystal's structure and ground state.", "A partly filled 5f shell has several states in r²SCAN, and a calculation can end in one that is up to 0.1 eV per atom above the lowest, with another gap and another ranking of the magnetic orders. In our tests, r²SCAN's volumes for metals with moments on uranium ran from 4% too small to 7% too large.", "DFT can miss strong correlation in the 5f bands of uranium, so the real states at the Fermi level may be quite different.", "r²SCAN+rVV10 can give a metal moments that are too large, or that the real one lacks, and can choose the wrong order."], "caution": "The crystal's structure or ground state is in some doubt; see the notes after the results.", "values": {"mean_charges_e": {"U": 1.34, "Cd": -0.02, "Bi": -0.66}, "mean_basin_volumes_Å3": {"U": 23.8, "Cd": 23.1, "Bi": 30.8}}, "structure": {"cell": {"a": 5.104, "c": 4.165}, "sites": [["U", "1a", 0, 0, 0], ["Cd", "1c", 0.5, 0.5, 0], ["Bi", "2e", 0, 0.5, 0.5]], "relaxed_in": "r²SCAN+rVV10", "starting_structure": "a calculated one from the Alexandria database"}, "ground_state": {"method": "r²SCAN+rVV10", "program": "our DFT code", "energy_above_hull_meV_per_atom": 14, "magnetic_order": "antiferromagnetic"}, "notes_on_the_results": {"notes": ["The remaining notes are on the crystal's structure and ground state.", "The ground state's moments on uranium are the spins alone, without the orbital moments that spin–orbit coupling brings. The real moments on uranium, and their order, may be quite different, and in many such metals they vanish.", "In its magnetic order, a distortion strains the crystal by up to 0.3%, which is averaged out in the structure that is given."]}, "run_times": {"this_property": ["Our DFT code, r²SCAN+rVV10 single point with Bader charges (8 atoms, 400 k-points, spin-polarised): 38 s on 16 vCPUs (Intel Xeon)."]}}